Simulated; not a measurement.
{"formula": "Ba3(Te2O5)(TeO3)Br2", "space_group": "Pnma", "property": "relaxed structure and formation energy", "method": {"name": "r²SCAN", "program": "dft", "known_error": "On oxides and halides in our tests, it missed measured formation enthalpies by 0.07 eV per atom and volumes by 1% on average. Its competing phases and elements may have used any of our builds. Put on one zero, their energies agreed within 0.13 meV per atom in nine of ten, but about one magnetic run in fifty ended in another state."}, "notes": ["A learned potential took the relaxation's first steps, and DFT finished it. No distortion of lower symmetry was looked for, except any that an order of spins or orbitals brings, so the crystal may be unstable against one.", "The values with spin–orbit coupling rest on a further run, with no atom moved. All the others leave it out.", "The hull is built from a list of measured and predicted phases of these elements, in the same method. Most of those were relaxed by a learned potential and then loosely by DFT, which in a few left the potential's cell as it was.", "A label such as Ba1 counts that element's sites, in the structure's order.", "The formation energy is relative to bcc Ba, trigonal Te, solid Br₂ and O₂ molecules.", "Our list of phases has no other structure of this formula, so none was compared.", "The gap in r²SCAN is typically 20 to 30% too narrow, by our tests."], "values": {"formation_energy_eV_per_atom": -2.045, "energy_above_hull_meV_per_atom": 0, "cohesive_energy_eV_per_atom": 4.44, "band_gap_eV": 3.78, "gap_is_direct": false, "least_direct_gap_eV": 3.83, "density_g_per_cm3": 5.19, "volume_Å3_per_atom": 21.66, "magnetic_order": "none", "formation_energy_with_spin_orbit_eV_per_atom": -2.035, "band_gap_with_spin_orbit_eV": 3.73, "least_direct_gap_with_spin_orbit_eV": 3.8, "dimensions_of_bonding": 3, "is_polar": false, "nearest_neighbours_Å": {"Te–O": 1.84, "Ba–O": 2.67, "Te–Br": 3.32, "Ba–Br": 3.38}, "neighbours": {"Ba1": "8 O at 2.72 to 3.20 Å and 2 Br at 3.45 and 3.69 Å", "Ba2": "5 O (2 at 2.67, 2 at 2.70 and 1 at 2.71 Å) and 3 Br (2 at 3.38 and 1 at 3.45 Å) [BaO₅Br₃ square antiprism]", "Ba3": "8 O at 2.75 to 3.17 Å and 2 Br at 3.49 and 3.95 Å", "Te1 and Te2": "3 O at 1.85 to 1.97 Å [TeO₃ trigonal pyramid]", "Te3": "3 O (2 at 1.84 and 1 at 1.97 Å) and 1 Br at 3.32 Å [TeO₃ trigonal pyramid]", "Br1": "1 Te at 3.32 Å and 4 Ba (2 at 3.38, 1 at 3.45 and 1 at 3.49 Å)", "Br2": "3 Ba (1 at 3.45, 1 at 3.69 and 1 at 3.95 Å)", "O1": "1 Te at 1.86 Å and 3 Ba (1 at 2.71 and 2 at 3.17 Å)", "O2": "2 Te at 1.97 Å (134° apart) and 2 Ba at 3.20 Å", "O3 and O5": "1 Te at 1.85 to 1.88 Å and 3 Ba at 2.67 to 2.89 Å", "O4": "1 Te at 1.84 Å and 2 Ba at 2.70 and 2.94 Å"}, "shortest_distances_of_other_pairs_Å": {"Ba–Te": 3.66}, "lowest_mixture_of_other_formulas": [{"formula": "Ba6(Te2O6)(TeO3)2Br4", "space_group": "C2/m", "share_of_atoms": 0.609, "formation_energy_eV_per_atom": -2.244, "structure_is_by_analogy": true}, {"formula": "BaTe3O7", "space_group": "P2_1/c", "share_of_atoms": 0.344, "formation_energy_eV_per_atom": -1.562, "structure_is_from": "the Materials Project"}, {"formula": "BaBr2", "space_group": "Pnma", "share_of_atoms": 0.047, "formation_energy_eV_per_atom": -2.547, "structure_is_from": "the Materials Project"}], "energy_above_that_mixture_meV_per_atom": -21}, "structure": {"cell": {"a": 12.704, "b": 5.981, "c": 18.244}, "sites": [["Ba", "4c", 0.0405, 0.25, 0.1969], ["Ba", "4c", 0.3559, 0.25, 0.0825], ["Ba", "4c", 0.3721, 0.25, 0.5159], ["Te", "4c", 0.1292, 0.25, 0.8932], ["Te", "4c", 0.2557, 0.25, 0.7024], ["Te", "4c", 0.4589, 0.25, 0.8425], ["Br", "4c", 0.0977, 0.25, 0.5031], ["Br", "4c", 0.2507, 0.25, 0.3165], ["O", "4c", 0.197, 0.25, 0.9835], ["O", "4c", 0.3998, 0.25, 0.7428], ["O", "8d", 0.0339, 0.0172, 0.9118], ["O", "8d", 0.0451, 0.0129, 0.6811], ["O", "8d", 0.2098, 0.5196, 0.139]], "relaxed_in": "r²SCAN", "before_relaxation": {"source": "a calculated one from the Materials Project", "space_group": "Pnma", "cell": {"a": 12.85, "b": 6.057, "c": 18.478}, "sites": [["Ba", "4c", 0.0416, 0.25, 0.197], ["Ba", "4c", 0.3575, 0.25, 0.0821], ["Ba", "4c", 0.3722, 0.25, 0.5155], ["Te", "4c", 0.1294, 0.25, 0.8927], ["Te", "4c", 0.2534, 0.25, 0.7017], ["Te", "4c", 0.4569, 0.25, 0.8427], ["Br", "4c", 0.098, 0.25, 0.502], ["Br", "4c", 0.2526, 0.25, 0.3153], ["O", "4c", 0.1989, 0.25, 0.9821], ["O", "4c", 0.3974, 0.25, 0.7431], ["O", "8d", 0.034, 0.0175, 0.9117], ["O", "8d", 0.0431, 0.0129, 0.6805], ["O", "8d", 0.2114, 0.5203, 0.1383]]}}, "notes_on_the_results": {"notes": ["Through its 2 Br and 8 O, Ba1 shares a face with 1 Ba, edges with 4 Ba and 4 Te, and corners with 5 Ba and 2 Te. Through its 3 Br and 5 O, Ba2 shares faces with 2 Ba, edges with 4 Ba and 2 Te, and corners with 3 Ba and 4 Te. Through its 2 Br and 8 O, Ba3 shares faces with 3 Ba, edges with 4 Ba and 4 Te, and corners with 4 Ba and 1 Te. Through its 3 O, Te1 shares edges with 3 Ba, and corners with 3 Ba. Through its 3 O, Te2 shares edges with 3 Ba, and corners with 2 Ba and 1 Te (Te–O–Te 134°). Through its 1 Br and 3 O, Te3 shares edges with 4 Ba, and corners with 2 Ba and 1 Te (Te–O–Te 134°).", "The relaxed crystal is itself among the listed phases, one from the Materials Project, and the Materials Project or the COD lists a sample in its space group.", "No moments survive from a start with parallel spins.", "The band gap is indirect, from a point near k = (0.11, 0.46, 0.14) to the zone-boundary point k = (0, 0, 0.5). The least direct gap lies at Γ. Here k is in the reciprocal axes of the conventional cell."]}, "run_times": {"relaxation_and_ground_state": ["The learned potential PET-MAD, first guess at the structure, which DFT may not use (64 atoms): 27 s on 4 vCPUs (AMD EPYC).", "r²SCAN single point, 2 runs (64 atoms): 20 s (8 k-points, spin-polarised) and 26 s (36 k-points) on 16 vCPUs (AMD EPYC).", "r²SCAN single point (64 atoms, 6 k-points): 79 s on 4 vCPUs (Intel Xeon).", "r²SCAN relaxation (64 atoms, 8 k-points, 8 steps): 40 s on 16 vCPUs (Intel Xeon).", "r²SCAN single point with band energies, 4 runs (64 atoms, 8 k-points): from 17 s (bands at 6 k-points) to 33 s (bands at 27 k-points) on 16 vCPUs (AMD EPYC), summing to 93 s.", "r²SCAN+SOC single point with band energies (64 atoms, 6 k-points, bands at 14 k-points): 83 s on 16 vCPUs (AMD EPYC).", "Together these used 77 vCPU-minutes."]}}